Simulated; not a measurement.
{"formula": "LaYNiPd", "space_group": "Amm2", "property": "plasma frequency and Fermi velocity", "method": {"name": "r²SCAN", "program": "The DFT code and BoltzTraP2 26.3.1", "known_error": "In our tests on 28 metals, its plasma frequencies missed the measured ones by 13% in the median and were mostly too high, most of all in the magnets Fe and FeSn, at 1.7 and 2.6 times the measured."}, "notes": ["BoltzTraP2 interpolated the bands from 963 irreducible k-points. The sums over the Fermi surface are at 300 K, without spin–orbit coupling. The plasma frequency is Drude's, unscreened. All electrons are taken to have one mean free path λ, which isn't calculated. Correlations that make electrons heavier are left out."], "values": {"plasma_frequency_eV": 4.13, "rms_fermi_velocity_1e5_m_per_s": 4.76, "resistivity_times_mean_free_path_1e-16_ohm_m2": 14.2, "lowest_plasma_frequency_eV": 3.25, "highest_plasma_frequency_eV": 4.69, "resistivity_times_mean_free_path_along_best_axis_1e-16_ohm_m2": 11.3, "resistivity_times_mean_free_path_along_worst_axis_1e-16_ohm_m2": 21.0}, "structure": {"cell": {"a": 4.566, "b": 3.838, "c": 10.358}, "sites": [["La", "2a", 0, 0, 0], ["Y", "2b", 0.5, 0, 0.277], ["Ni", "2a", 0, 0, 0.7257], ["Pd", "2b", 0.5, 0, 0.5662]], "relaxed_in": "r²SCAN", "starting_structure": "a calculated one from the Alexandria database"}, "ground_state": {"method": "r²SCAN", "program": "dft", "energy_above_hull_meV_per_atom": 41, "magnetic_order": "none"}, "notes_on_the_results": {"notes": ["The plasma frequency is 4.69 eV along a, 4.31 along b and 3.25 along c, with a root mean square of 4.13. On their own k-mesh, these sums have 0.65 states per eV and atom at the Fermi level.", "The resistivity times λ is 11.3 × 10⁻¹⁶ Ω m² along a, 13.3 along b and 21.0 along c, with a harmonic mean of 14.2."]}, "run_times": {"this_property": ["r²SCAN single point with band energies, 4 runs (4 atoms, 480 k-points): from 17 s (bands at 150 k-points) to 29 s (bands at 320 k-points) on 4 vCPUs (AMD EPYC), summing to 97 s.", "r²SCAN single point with band energies (4 atoms, 480 k-points, bands at 963 k-points): 14 s on 16 vCPUs (AMD EPYC).", "BoltzTraP2, band interpolation and Boltzmann transport, 3 runs (4 atoms, 3 bands): from 4 s (150 irreducible k-points) to 6 s (963 irreducible k-points) on 4 vCPUs (Intel Xeon), summing to 14 s.", "Together these used 11 vCPU-minutes."]}}